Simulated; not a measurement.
{"formula": "CsAgTcF6", "space_group": "P-31c", "property": "orbital make-up of the electronic states", "method": {"name": "r²SCAN, with Löwdin's projections of the states", "program": "our DFT code", "known_error": "In our tests on 61 crystals, our DFT code and VASP agreed within 0.05 eV on a centre and 1 point on a share nine times in ten, but another choice of orbitals often changes a share by 10 to 60% of itself, and typically moves a centre by 0.1 eV, or by 0.3 for an early metal's d and 0.7 for a metal's p."}, "notes": ["Our DFT code projects the states on free atoms' orbitals, made orthogonal by Löwdin's method, and our own script averages over energy, so counts and shares are approximate.", "A shell's centre is the mean energy of the middle 80% of its filled states, over all its element's atoms, and its marks are the means around their 10% and 90% points. Its count includes its share of the bonds, so a formally empty shell has one too.", "What a shell has below the lowest energy that is counted, as in the 2s bands of N, O and F, is left out, so its count can be short.", "Energies are from the valence-band top, and states are counted down to −12 eV, or −17 for Cs 5p. A shell may have gaps between its marks, so its centre is a mean and needn't be a level. Weight in a distant band can pull a mark far out, and the centre too.", "The shares of the highest filled and the lowest empty state are means over any states that are degenerate with them. Those within 0.3 eV can differ, since a flatter band nearby can outweigh that state.", "The rest of the states lies in shells that aren't named, such as most elements' outer s, or in no orbital, as between the atoms. Most metals' empty p shells aren't projected on, so their neighbours' counts and shares take in part of that weight.", "The empty d shell of Cs isn't projected on, so the other atoms' shares take in part of that weight.", "These states are calculated without spin–orbit coupling, which would split Cs 5p.", "The remaining notes are on the crystal's structure and ground state.", "r²SCAN can choose the wrong magnetic order, or give one to a crystal that really has none."], "caution": "The crystal's structure or ground state is in some doubt; see the notes after the results.", "structure": {"cell": {"a": 6.049, "c": 12.129}, "sites": [["Cs", "2b", 0, 0, 0], ["Ag", "2c", "1/3", "2/3", 0.25], ["Tc", "2d", "2/3", "1/3", 0.25], ["F", "12i", 0.063, 0.4072, 0.6592]], "relaxed_in": "r²SCAN", "starting_structure": "a calculated one from the Alexandria database"}, "values": {"filled_shells": {"Cs 5p": {"electrons_per_atom": 6.0, "centre_eV": -6.48, "lower_mark_eV": -6.8, "upper_mark_eV": -5.0}, "Ag 4d": {"electrons_per_atom": 10.0, "centre_eV": -0.88, "lower_mark_eV": -2.2, "upper_mark_eV": -0.4}, "Tc 4d": {"electrons_per_atom": 4.5, "centre_eV": -3.26, "lower_mark_eV": -6.2, "upper_mark_eV": 0.0}, "F 2p": {"electrons_per_atom": 5.6, "centre_eV": -4.13, "lower_mark_eV": -5.9, "upper_mark_eV": -2.7}}, "shares_within_0.3_eV_of_the_valence_band_top_percent": {"Tc 4d": 50, "F 2p": 31, "Ag 4d": 16, "the rest": 2}, "shares_within_0.3_eV_of_the_conduction_band_bottom_percent": {"Tc 4d": 81, "F 2p": 16, "the rest": 3}, "shares_of_the_highest_filled_state_percent": {"Tc 4d": 48, "F 2p": 33, "Ag 4d": 18, "the rest": 1}, "shares_of_the_lowest_empty_state_percent": {"Tc 4d": 79, "F 2p": 14, "the rest": 7}}, "ground_state": {"method": "r²SCAN", "program": "our DFT code", "energy_above_hull_meV_per_atom": 24, "magnetic_order": "antiferromagnetic"}, "notes_on_the_results": {"notes": ["The highest energy at which Cs 5p holds most of the states is −6.49 eV, and the next band begins 0.30 eV above that.", "The remaining notes are on the crystal's structure and ground state.", "Without a U, the gap in r²SCAN of a compound with moments on an open d shell can be several times too narrow."]}, "run_times": {"this_property": ["Our DFT code, r²SCAN single point with density of states (36 atoms, 36 k-points, 270-point k-mesh for the density of states, spin-polarised): 5.3 min on 16 vCPUs (Intel Xeon)."]}}